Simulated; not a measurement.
{"guest": "C", "face": "ε-TaN(10-11)", "about": "C in place of Ta, from the face inwards. That bears on whether it gathers at the face of a growing film of TaN, or is buried in it. The face was cut from the crystal with a = 5.21, c = 2.91 Å, with N outermost.", "method": "Plane-wave PAW DFT in VASP 6.6.1, with its usual datasets at 450 eV. rev-vdW-DF2 made the structures, from the proposals of the learned potential PET-MAD. RPBE, BEEF-vdW and r²SCAN+rVV10 are single points on those, with all lengths scaled to each one's own lattice. The face is an ideal one, in a small cell with no other defect, and energies are electronic unless they say otherwise. The slab is Ta45N45, 11.6 Å thick with its lowest 33 atoms held, in a cell of 0.84 nm² by 25.2 Å. Its k-mesh is 2×2 shifted for structures and 4×4 shifted for energies, which are extrapolated from a Gaussian smearing of 0.2 eV, and have a dipole correction. The slab's runs have no spin, and each state was tested for a magnet from one start in rev-vdW-DF2. Against rev-vdW-DF2's, lengths are +0.8% in RPBE, +0.4% in BEEF-vdW, -0.2% in r²SCAN+rVV10. The guest is counted from CH4 less 2 H2, in the gas, and the atom that it replaces from solid Ta, which needn't be in equilibrium with this compound.", "search": "One Ta atom was replaced in each of 4 of its planes, which belong to 2 unlike sublattices. Energies are compared within each. At each site, PET-MAD relaxed 32 starts up to 1.5 Å off the site, and DFT the lowest one or two that stayed within 2.4 Å of it and left the other atoms on theirs. Any structure in which whole planes of the film had slid was set aside, even if lower, since these values are for the unfaulted film. The guest may be lower between the atoms, on top of the face, or where a neighbour has filled the site, none of which is sought here, and nor is any barrier.", "known_errors": ["Our check against measurements, mostly quoted ones, had only lone atoms in pure metals, with no halogen and only two on a lattice site. It added the interstitials' zero-point energies. For the deepest H's energy against the enthalpy of solution in the bulk, in 14 cases (H), rev-vdW-DF2 was off by a mean 0.11 eV (24% of their mean size), and by 21% in the changes between them, which met our mark. The first figure is 42% in RPBE, 52% in BEEF-vdW and 23% in r²SCAN+rVV10. For the face's state against the deepest, beside the enthalpy of segregation, in 15 cases (C, S, Si and H), rev-vdW-DF2 was off by a mean 0.29 eV (23% of their mean size), and by 56% in the changes between them, which missed our mark. The first figure is 25% in RPBE, 25% in BEEF-vdW and 30% in r²SCAN+rVV10. Those on a lattice site were off by 0.70 eV (50%) and 0.75 eV (79%), against measurements that we had marked beforehand as weak.", "In random samples, the differences between a case's states and tops moved by a mean 0.01 eV (1% of their mean size) and at most 0.10 eV, in 174 cases, with two more k-points each way in rev-vdW-DF2. Lone atoms' formation energies then moved by a mean 0.01 eV (1% of their mean size) and at most 0.14 eV, in 171 cases. The Bader charges' grid wasn't tested.", "Our DFT code, a second code with its own datasets, differed on the energies between states and tops by a mean 0.02 eV (1% of their mean size) and at most 0.14 eV, in 122 cases, and in r²SCAN+rVV10 by a mean 0.02 eV (1% of their mean size) and at most 0.15 eV, in 122 cases. It didn't repeat the formation energies.", "On lattice sites, a larger slab moved those differences in rev-vdW-DF2 by a mean 0.11 eV (13% of their mean size) and at most 0.53 eV, in 18 cases, and the formation energies by a mean 0.09 eV (5% of their mean size) and at most 0.59 eV, in 20 cases.", "Between the atoms, a larger slab moved those differences in rev-vdW-DF2 by a mean 0.08 eV (4% of their mean size) and at most 0.37 eV, in 9 cases, and the formation energies by a mean 0.05 eV (4% of their mean size) and at most 0.20 eV, in 9 cases.", "With three times the starts, on the same potential, 1 of 119 states and 1 of 15 tops were new or over 0.05 eV lower."], "sites": [{"site_under_the_outermost_atoms_Å": 0.6, "sublattice": "A", "the_guest_lies": "beside or over the vacancy, rather than in it", "formation_energy_eV": {"rev-vdW-DF2": 3.73, "RPBE": 3.76, "BEEF-vdW": 3.46, "r²SCAN+rVV10": 4.07, "range": "0.61 eV, 16% of their mean size", "signs": "agree"}, "energy_over_that_at_3.7_Å_eV": {"rev-vdW-DF2": -4.72, "RPBE": -4.53, "BEEF-vdW": -4.67, "r²SCAN+rVV10": -4.87, "range": "0.34 eV, 7% of their mean size", "signs": "agree"}, "in_rev-vdW-DF2": {"move_off_the_site_Å": 1.35, "height_over_the_clean_face's_outermost_atoms_Å": -0.16, "nearest_neighbours_Å": {"N": [1.26], "Ta": [2.21, 2.26]}, "bader_charge_e": 0.23, "largest_move_of_a_film_atom_Å": 0.4, "it_and_its_neighbours_Å": "C 0.00 0.00 -0.16; N -0.90 0.86 0.00; Ta 1.64 -1.07 -1.19; Ta 0.80 1.95 -0.97"}}, {"site_under_the_outermost_atoms_Å": 0.9, "sublattice": "B", "the_guest_lies": "beside or over the vacancy, rather than in it", "formation_energy_eV": {"rev-vdW-DF2": 4.25, "RPBE": 4.15, "BEEF-vdW": 3.93, "r²SCAN+rVV10": 4.55, "range": "0.62 eV, 15% of their mean size", "signs": "agree"}, "energy_over_that_at_3.3_Å_eV": {"rev-vdW-DF2": -2.35, "RPBE": -2.41, "BEEF-vdW": -2.48, "r²SCAN+rVV10": -2.54, "range": "0.19 eV, 8% of their mean size", "signs": "agree"}, "in_rev-vdW-DF2": {"move_off_the_site_Å": 1.31, "height_over_the_clean_face's_outermost_atoms_Å": -0.7, "nearest_neighbours_Å": {"N": [1.36], "Ta": [2.07, 2.18]}, "bader_charge_e": -0.39, "largest_move_of_a_film_atom_Å": 1.44, "it_and_its_neighbours_Å": "C 0.00 0.00 -0.70; N 1.33 0.28 -0.84; Ta -1.78 -1.04 -0.61; Ta 1.03 -1.84 -1.29"}}, {"site_under_the_outermost_atoms_Å": 3.3, "sublattice": "B", "the_guest_lies": "beside or over the vacancy, rather than in it", "formation_energy_eV": {"rev-vdW-DF2": 6.6, "RPBE": 6.56, "BEEF-vdW": 6.41, "r²SCAN+rVV10": 7.09, "range": "0.68 eV, 10% of their mean size", "signs": "agree"}, "in_rev-vdW-DF2": {"move_off_the_site_Å": 1.28, "height_over_the_clean_face's_outermost_atoms_Å": -2.54, "nearest_neighbours_Å": {"N": [1.35], "Ta": [1.96, 2.36, 2.4]}, "bader_charge_e": -0.26, "largest_move_of_a_film_atom_Å": 0.34, "it_and_its_neighbours_Å": "C 0.00 0.00 -2.54; N 0.48 -1.00 -3.31; Ta -0.05 1.14 -0.94; Ta 2.32 0.24 -2.86; Ta 0.95 -1.75 -1.20"}}, {"site_under_the_outermost_atoms_Å": 3.7, "sublattice": "A", "the_guest_lies": "beside or over the vacancy, rather than in it", "formation_energy_eV": {"rev-vdW-DF2": 8.44, "RPBE": 8.3, "BEEF-vdW": 8.13, "r²SCAN+rVV10": 8.94, "range": "0.81 eV, 10% of their mean size", "signs": "agree"}, "in_rev-vdW-DF2": {"move_off_the_site_Å": 1.38, "height_over_the_clean_face's_outermost_atoms_Å": -2.96, "nearest_neighbours_Å": {"N": [1.45, 1.49], "Ta": [2.28, 2.28]}, "bader_charge_e": 0.08, "largest_move_of_a_film_atom_Å": 0.26, "it_and_its_neighbours_Å": "C 0.00 0.00 -2.96; N -0.17 1.09 -2.02; N -0.94 -0.02 -4.13; Ta -0.39 -0.67 -0.82; Ta -1.20 -1.91 -3.28"}}], "doubts": ["Some of these results are doubtful; see the notes after them."], "notes_on_the_results": {"doubts": ["The state at 0.9 Å has one of the film's atoms 1.4 Å off its site, so its energy includes that rearrangement.", "The state at 3.7 Å isn't the lowest that was found. A structure with one of the film's atoms moved by over 1.5 Å lies 2.68 eV lower, in rev-vdW-DF2 on the structures' mesh, and such structures weren't sought for themselves."]}, "run_times": ["rev-vdW-DF2 single points on a crystal at several volumes in VASP, 2 runs (1 to 6 atoms): 398 to 472 s each on 16 vCPUs (AMD EPYC).", "RPBE single points on a crystal at several volumes in VASP, 2 runs (1 to 6 atoms): 25 to 100 s each on 16 vCPUs (AMD EPYC).", "BEEF-vdW single points on a crystal at several volumes in VASP, 2 runs (1 to 6 atoms): 386 to 478 s each on 16 vCPUs (AMD EPYC).", "r²SCAN+rVV10 single points on a crystal at several volumes in VASP, 2 runs (1 to 6 atoms): 97 to 345 s each on 16 vCPUs (AMD EPYC, Intel Xeon).", "a search with the learned potential PET-MAD, 5 runs (90 atoms): 69 to 145 s each on 16 vCPUs (AMD EPYC).", "rev-vdW-DF2 relaxation of a slab in VASP, with the learned potential PET-MAD choosing the steps, 9 runs (90 atoms): 694 to 1,147 s each on 16 vCPUs (AMD EPYC, Intel Xeon).", "rev-vdW-DF2 single point on a slab in VASP, with Bader's charges by critic2, 5 runs (90 atoms): 978 to 1,184 s each on 16 vCPUs (AMD EPYC).", "RPBE, BEEF-vdW and r²SCAN+rVV10 single points on a slab in VASP, 5 runs (90 atoms): 3,537 to 5,550 s each on 16 vCPUs (AMD EPYC, Intel Xeon).", "rev-vdW-DF2 test for spin in VASP, 5 runs (90 atoms): 1,275 to 1,757 s each on 16 vCPUs (AMD EPYC, Intel Xeon).", "rev-vdW-DF2 relaxation of a molecule, and its single points in four functionals, in VASP, 2 runs (2 to 5 atoms): 132 to 153 s each on 16 vCPUs (AMD EPYC)."]}